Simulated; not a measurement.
{"formula": "USb2", "space_group": "P4/nmm", "property": "a calculation that gave no result", "of": {"calculation": "a metal's optical spectrum", "settings": {"wavelength": 633, "thickness": 10, "windows": true}}, "method": {"name": "a metal's optical spectrum, for the crystal as relaxed in r²SCAN+rVV10", "program": "dft"}, "notes": ["The remaining notes are on the crystal's structure and ground state.", "A partly filled 5f shell has several states in r²SCAN, and a calculation can end in one that is up to 0.1 eV per atom above the lowest, with another gap and another ranking of the magnetic orders. In our tests, r²SCAN's volumes for metals with moments on uranium ran from 4% too small to 7% too large.", "DFT can miss strong correlation in the 5f bands of uranium, so the real states at the Fermi level may be quite different.", "r²SCAN+rVV10 can give a metal moments that are too large, or that the real one lacks, and can choose the wrong order."], "caution": "The crystal's structure or ground state is in some doubt; see the notes after the results.", "structure": {"origin_choice": 2, "cell": {"a": 4.316, "c": 8.841}, "sites": [["U", "2c", 0.25, 0.25, 0.2799], ["Sb", "2a", 0.75, 0.25, 0], ["Sb", "2c", 0.25, 0.25, 0.6392]], "relaxed_in": "r²SCAN+rVV10", "starting_structure": "a measured one from the Crystallography Open Database"}, "ground_state": {"method": "r²SCAN+rVV10", "program": "dft", "energy_above_hull_meV_per_atom": 0, "magnetic_order": "antiferromagnetic"}, "notes_on_the_results": {"notes": ["It was stopped before it finished.", "The remaining notes are on the crystal's structure and ground state.", "The ground state's moments on uranium are the spins alone, without the orbital moments that spin–orbit coupling brings. The real moments on uranium, and their order, may be quite different, and in many such metals they vanish.", "In its magnetic order, a distortion strains the crystal by up to 1.5% and shifts atoms by up to 0.02 Å, which is averaged out in the structure that is given."]}, "run_times": {"this_calculation": ["r²SCAN+rVV10 single point with independent-particle optics, unfinished (12 atoms, 256 k-points, 138 empty bands, spin-polarised): 5.0 h on 16 vCPUs (AMD EPYC)."]}}